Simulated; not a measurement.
{"formula": "Cs2Cu3SnF12", "space_group": "R-3m", "property": "refractive index and optical absorption", "method": {"name": "r²SCAN by independent particles, moved to HSE06's gap, without excitons, local fields, phonons or spin–orbit coupling", "program": "dft", "known_error": "We have no test on magnets, and in our tests on 54 other crystals with direct gaps over 1.2 eV, it missed the refractive index measured below the gap by 3% on average."}, "notes": ["The onsets share the error of HSE06's gap. In our tests on 44 magnetic insulators of 3d metals, HSE06 missed the measured gap, mostly an edge of absorption, by 0.7 eV on average, and was usually too wide.", "The remaining notes are on the crystal's structure and ground state.", "r²SCAN can choose the wrong magnetic order, or give one to a crystal that really has none."], "caution": "Some of these results are doubtful; see the notes after them.", "values": {"refractive_index_at_long_wavelengths": 1.47, "electronic_permittivity": 2.16, "refractive_index_at_589_nm": 1.48, "refractive_index_at_589_nm_by_polarisation": {"across c": 1.5, "along c": 1.44}, "birefringence_at_long_wavelengths": 0.066, "birefringence_at_589_nm": 0.073, "abbe_number": 62, "onset_of_direct_absorption_at_1_per_μm_eV": 5.05, "onset_above_band_gap_eV": 0.39, "onset_of_direct_absorption_at_10_per_μm_eV": 5.71, "direct_absorption_at_589_nm_per_μm": 0, "efficiency_of_an_ideal_solar_cell_0.5_μm_thick_by_direct_absorption_percent": 0.0}, "structure": {"cell": {"a": 7.103, "c": 20.447}, "sites": [["Cs", "6c", 0, 0, 0.3935], ["Cu", "9d", 0.5, 0, 0.5], ["Sn", "3a", 0, 0, 0], ["F", "18h", 0.13, 0.87, 0.1825], ["F", "18h", 0.1335, 0.8665, 0.9462]], "relaxed_in": "r²SCAN", "starting_structure": "a calculated one from the Materials Project"}, "ground_state": {"method": "r²SCAN", "program": "dft", "energy_above_hull_meV_per_atom": 0, "magnetic_order": "ferrimagnetic", "kind_of_order_is_decided_in_this_method": false}, "notes_on_the_results": {"notes": ["Every transition is moved up by 3.40 eV, which makes the least direct gap 4.68 eV, as in HSE06. That is also its band gap, to within 0.02 eV.", "The transition across r²SCAN's least direct gap, at Γ, is forbidden or nearly so: its Kane energy 2|p|²/m is under 0.01 eV. No transition at that point up to 3.0 eV higher has a mean Kane energy of 1 eV.", "Direct absorption that is under 1 per μm, but can still matter in a thick piece, begins at the least direct gap of 4.68 eV.", "Some polarisation reaches 1 per μm at 4.98 eV, and at 7.43 eV all of them do, a spread of 2.44 eV. By axis, it is first reached at 5.01 eV across c and 7.42 eV along c.", "Up to 12 eV, the mean ε₂, smoothed, has 5 peaks, of which the lowest in energy and the most prominent are 0.95 at 6.3 eV, 0.67 at 8.7 eV, 0.59 at 9.6 eV and 1.2 at 11.4 eV.", "The shift exceeds the gap that it corrects, so the strength of the absorption near the edge is uncertain. Where that absorption is strong, the index is uncertain too, even at long wavelengths. In a magnet one shift for all transitions is crude, and those within an ion's own shell, which colour many such crystals, are missing. Its magnetic order, with its orbitals, has less symmetry than the given structure, and so adds to any difference between polarisations. Domains, or warmth, would average that part out.", "The order of its spins splits polarisations that the given structure makes alike, so the spread of the onsets is unsure, and the birefringence may owe something to that order.", "The remaining notes are on the crystal's structure and ground state.", "The magnetic order is undecided, since the lowest states are too close to rank with confidence.", "The gap depends on the order: in r²SCAN and on the same k-points, another state, with opposed spins and no net moment, has a gap that is 0.19 eV wider.", "A non-collinear magnetic order, of which none was calculated, is likely to be lower.", "In its magnetic order, a distortion shifts atoms by up to 0.02 Å, which is averaged out in the structure that is given.", "Without a U, the gap in r²SCAN of a compound with moments on an open d shell can be several times too narrow."]}, "run_times": {"this_property": ["HSE06 single point with band energies (18 atoms, 3×3×3 k-mesh, bands at 5 k-points, spin-polarised): 62 s on 16 vCPUs (AMD EPYC).", "r²SCAN single point with independent-particle optics, 2 runs (18 atoms, 200 k-points, spin-polarised): 63 s (1 k-point for the optics, 25 empty bands) and 14 min (61 empty bands) on 16 vCPUs (AMD EPYC).", "Together these used 4.4 vCPU-hours."]}}